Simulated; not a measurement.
{"fragment": "Sc(N(CH3)2)3", "formula": "ScC6H18N3", "face": "Al₃Sc(111)", "about": "Part of a network of reactions for the thermal atomic layer deposition of Al3Sc on itself. The slab was cut from the crystal at rev-vdW-DF2's lattice (a = 4.094 Å), and is 7.3 Å thick, with its lowest 50% of atoms held and Al and Sc outermost. In rev-vdW-DF2 it had the lowest surface energy of 9 endings of 5 low-index faces that aren't polar, each in its smallest cell, at chemical potentials midway between those of the film's equilibria with its two neighbouring solids. In rev-vdW-DF2's tests of this slab with Cl, CO and an adatom, a finer k-mesh than the energies' moved an energy of adsorption by up to 0.03 eV (2.3%), a wider cell (where the site was the same) by 0.04 eV (2.8%), and more held layers by 0.11 eV (7.6%), where the percentages are of those energies' mean size.", "method": "Plane-wave PAW DFT. rev-vdW-DF2 made the structures and vibrations, from starts that learned potentials proposed, and r²SCAN+rVV10, optB88-vdW and RPBE are single points on those structures. optB88-vdW is close kin to rev-vdW-DF2, so their agreement shows little, and RPBE has no dispersion, so it binds large fragments too weakly. A star marks what is adsorbed. Each fragment is alone in its cell on a clean face, where a film that grows is crowded and rough. Energies are electronic, with no zero-point energy unless they say so. The slab is Al84Sc28, with its lowest 56 atoms held, in a cell of 2.03 nm² by 25 Å, with a dipole correction. Its k-mesh is 2×2 shifted for structures and 2×2 shifted for energies, which are extrapolated from a Gaussian smearing of 0.2 eV. Each energy had a search for lower electronic states. rev-vdW-DF2's also tested for a magnet, and the other methods have spin only where it found one. Free molecules and solids were relaxed in rev-vdW-DF2 too, in cells and meshes of their own, and each method has one cutoff for them and the slab. Atoms count as bonded within 1.22 times the sum of their covalent radii plus 0.1 Å, and hollows of different stacking aren't told apart. Wavenumbers are with the slab held still, so by the reduced mass the stretch of a bond to one of its atoms is too low, by up to about half where that atom is much the lighter.", "search": "The learned potential PET-MAD relaxed 112 starts, which were made by bringing the free molecule down onto the face, and as that could put its centre on the slab, 72 more that were docked. It then tried 96 changes to the lowest. Another learned potential relaxed 144 more starts. DFT relaxed 4 of the proposed structures.", "known_errors": ["Against 9 binding energies of H, O and small molecules on Ru, Rh and Ir, derived from measurements, the mean absolute error was 0.33 eV (29% of the mean size) in rev-vdW-DF2, 0.49 (43%) in r²SCAN+rVV10, 0.33 (29%) in optB88-vdW and 0.29 (25%) in RPBE. In rev-vdW-DF2, all of them were too strong. RPBE's error is mostly that of NH₃ and two alkanes, which it binds too weakly or not at all. In rev-vdW-DF2, 7 differences between them of over 0.2 eV (0.61 on average) were 25% off, and 100% had the right sign. So rev-vdW-DF2 missed our pass mark (0.2 eV and 25%, with differences under 50% off and 85% right in sign). Trends between faces are barely tested. No measured case had a halogen, a precursor or a large ligand, or was on Mo or a compound.", "In all 26 whole reactions that were checked against tabulated enthalpies (of metal halides, carbonyls and RuO₄), all four methods put the way from the gaseous precursor to the film too far uphill, by a mean 1.6 to 1.9 eV a molecule (47% to 57% of the mean size). Their spread doesn't show this error, and how it's shared among the steps is unknown.", "A random 75 early fragments were searched again, about three times as hard and from another seed. In rev-vdW-DF2 that found a state over 0.1 eV lower (3% of a mean formation energy) in 6 of them, by at most 0.8 eV. The larger ones among them had had about 50 to 65 starts on PET-MAD, where later ones have 112."], "adsorption_energy_eV": {"reaction": "Sc(N(CH3)2)3(g) → Sc(N(CH3)2)3*", "rev-vdW-DF2": -2.76, "r²SCAN+rVV10": -2.94, "optB88-vdW": -2.93, "RPBE": -0.75, "range": "2.19 eV, 93% of their mean size (0.18 eV without RPBE)", "signs": "agree"}, "formation_energy_eV": {"reaction": "Sc(solid) + 6 CH4(g) + 3 NH3(g) → Sc(N(CH3)2)3* + 7.5 H2(g)", "rev-vdW-DF2": 2.02, "r²SCAN+rVV10": 2.57, "optB88-vdW": 1.61, "RPBE": 5.18, "range": "3.57 eV, 125% of their mean size (0.96 eV without RPBE)", "signs": "agree"}, "desorption": {"about": "Whole, by detailed balance with an ideal gas, assuming that every collision sticks with no barrier, on 15 sites a nm². It may react sooner. The adsorbate's atoms vibrate harmonically on a rigid slab, with imaginary modes and those under 50 cm⁻¹ raised to that, which understates the entropy of what is loosely bound.", "°C": [200, 300, 400], "rev-vdW-DF2_zero_point_change_on_adsorbing_eV": 0.05, "free_energy_of_adsorption_at_10_Pa_eV": {"rev-vdW-DF2": [-1.16, -0.83, -0.51], "r²SCAN+rVV10": [-1.34, -1.01, -0.69], "optB88-vdW": [-1.33, -1.01, -0.69]}, "log10_rate_constant_per_s": {"rev-vdW-DF2": [-8.5, -3.6, -0.1], "r²SCAN+rVV10": [-10.4, -5.2, -1.5], "optB88-vdW": [-10.4, -5.1, -1.4], "range": [1.9, 1.6, 1.4]}, "unbound_at_this_structure_or_too_weakly_bound_for_a_rate_in": ["RPBE"]}, "in_rev-vdW-DF2": {"bonded": "Sc to 3 Al and 3 Sc; N to 1 Sc (×3)", "bonds_to_the_slab_Å": {"Sc1–Al(s)": [2.89, 2.89, 2.89], "Sc1–Sc(s)": [3.56, 3.56, 3.56], "N6–Sc(s)": [2.29], "N15–Sc(s)": [2.29], "N24–Sc(s)": [2.29]}, "own_bonds_Å": {"Sc1–N6": 2.28, "C2–N6": 1.48, "N6–C7": 1.48, "Sc1–N15": 2.28, "C11–N15": 1.48, "N15–C16": 1.48, "Sc1–N24": 2.28, "C20–N24": 1.48, "N24–C25": 1.48}, "bader_charge_e": -0.49, "bader_charges_e": {"Sc1": 1.62, "C2": 0.29, "N6": -1.2, "C7": 0.29, "C11": 0.29, "N15": -1.2, "C16": 0.29, "C20": 0.29, "N24": -1.2, "C25": 0.29}, "work_function_eV": {"clean": 4.43, "with_it": 3.81}, "d_band_centre_of_the_bonded_atoms_when_clean_eV": 1.96, "largest_move_of_a_slab_atom_Å": 0.5, "wavenumbers_cm-1": "44 72 73 78 94 95 141 143 158 168 172 176 177 182 183 212 212 248 253 260 261 264 304 305 355 356 379 454 455 465 865 865 873 1009 1014 1014 1069 1069 1071 1072 1075 1075 1116 1116 1120 1179 1179 1185 1376 1381 1381 1400 1401 1401 1407 1410 1410 1432 1435 1436 1440 1440 1446 1453 1453 1460 2830 2834 2836 2841 2845 2847 2884 2885 2887 2893 2894 2895 2988 2988 2988 3001 3002 3003", "poses_and_their_eV_above_it_on_the_structures_mesh": [["Sc to 3 Al and 3 Sc; N to 1 Sc (×3)", 0.0], ["Sc to 3 Al and 3 Sc; N to 1 Sc (×3)", 0.04], ["Sc to 3 Al and 2 Sc; N to 1 Sc (×2)", 0.07], ["Sc to 3 Al and 1 Sc; N to 1 Al; N to 1 Sc", 0.16]], "structure_Å": "Sc1 0.00 0.00 1.90; C2 -2.64 -1.28 3.14; H3 -2.36 -0.87 4.14; H4 -3.22 -0.51 2.61; H5 -3.32 -2.13 3.33; N6 -1.46 -1.69 2.36; C7 -0.80 -2.77 3.14; H8 -1.50 -3.61 3.32; H9 -0.46 -2.41 4.14; H10 0.06 -3.17 2.60; C11 0.22 2.93 3.15; H12 -0.19 3.94 3.33; H13 0.43 2.48 4.14; H14 1.17 3.04 2.61; N15 -0.74 2.11 2.37; C16 -1.99 2.08 3.14; H17 -2.38 3.10 3.33; H18 -1.86 1.61 4.14; H19 -2.78 1.53 2.60; C20 2.43 -1.65 3.15; H21 2.05 -2.53 2.61; H22 3.51 -1.81 3.33; H23 1.94 -1.61 4.14; N24 2.20 -0.42 2.37; C25 2.80 0.69 3.14; H26 2.71 1.64 2.60; H27 3.87 0.51 3.33; H28 2.32 0.80 4.14; Sc(s) -2.07 -2.40 0.27; Sc(s) 3.11 -0.60 0.28; Sc(s) -1.03 2.99 0.28; Al(s) -1.85 0.35 -0.29; Al(s) 1.23 1.42 -0.29; Al(s) 0.62 -1.78 -0.29"}, "run_times": ["a search for a fragment's poses with the learned potential PET-MAD (140 atoms): 2,097 s on 16 vCPUs (AMD EPYC).", "relaxations with a learned potential, and not DFT (140 atoms): 51 s on one shared H100.", "rev-vdW-DF2 relaxation of a slab, 5 runs (112 to 140 atoms): 53 to 730 s each on 16 vCPUs (AMD EPYC, Intel Xeon).", "rev-vdW-DF2 single point on a slab, with a search for lower electronic states, 3 runs (112 to 140 atoms): 30 to 324 s each on 16 vCPUs (AMD EPYC).", "r²SCAN+rVV10 single point on a slab, with a search for lower electronic states, 2 runs (112 to 140 atoms): 126 to 228 s each on 16 vCPUs (AMD EPYC).", "optB88-vdW single point on a slab, with a search for lower electronic states, 2 runs (112 to 140 atoms): 43 to 45 s each on 16 vCPUs (AMD EPYC).", "RPBE single point on a slab, with a search for lower electronic states, 2 runs (112 to 140 atoms): 31 to 48 s each on 16 vCPUs (AMD EPYC).", "rev-vdW-DF2 force constants of an adsorbate by finite differences in the DFT code, 5 runs (140 atoms): 651 to 903 s each on 16 vCPUs (AMD EPYC)."]}